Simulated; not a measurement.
{"formula": "GdCu3(OH)6Cl3", "space_group": "P-3m1", "property": "effective masses", "method": {"name": "r²SCAN without spin–orbit coupling or phonons, as the bare bands' conductivity masses, averaged over each edge's carriers at 300 K", "program": "The DFT code and BoltzTraP2 26.3.1"}, "notes": ["A carrier's mass is the harmonic mean over directions.", "The distance to the next band is the least at one k-point, among the states within 0.1 eV of the edge.", "The masses are averaged over magnetic domains.", "Spin–orbit coupling on its heavy atoms can change the masses markedly.", "The moments are held in their order, which a real crystal may have lost at 300 K. Another order, even of nearly the same energy, can halve or double a heavy mass.", "Values are capped at 50 mₑ. A heavier mass is only rough, and the interpolation's noise can make it far too light.", "The remaining notes are on the crystal's structure and ground state.", "r²SCAN can choose the wrong magnetic order, or give one to a crystal that really has none."], "caution": "Some of these results are doubtful; see the notes after them.", "values": {"electron_mass_mₑ": 22, "electron_masses_by_direction_mₑ": {"in the ab plane": 17, "along c": "over 50"}, "electron_density_of_states_mass_mₑ": 10, "effective_density_of_conduction_states_at_300_K_per_cm3": 8.4e+20, "distance_to_the_next_conduction_band_of_its_spin_eV": 0.08, "hole_mass_mₑ": 39, "hole_masses_by_direction_mₑ": {"in the ab plane": 37, "along c": 46}, "hole_density_of_states_mass_mₑ": 16, "effective_density_of_valence_states_at_300_K_per_cm3": 1.6e+21, "distance_to_the_next_valence_band_of_its_spin_eV": 0.0}, "structure": {"cell": {"a": 6.812, "c": 5.592}, "sites": [["Gd", "1a", 0, 0, 0], ["Cu", "3e", 0.5, 0, 0], ["O", "6i", 0.1935, 0.8065, 0.1312], ["H", "6i", 0.2097, 0.7903, 0.3024], ["Cl", "1b", 0, 0, 0.5], ["Cl", "2d", "1/3", "2/3", 0.6278]], "relaxed_in": "r²SCAN", "starting_structure": "a calculated one from the Open Quantum Materials Database"}, "ground_state": {"method": "r²SCAN", "program": "dft", "energy_above_hull_meV_per_atom": 0, "magnetic_order": "antiferromagnetic", "kind_of_order_is_decided_in_this_method": false}, "notes_on_the_results": {"notes": ["Electrons: 16.7 mₑ in the ab plane and 62 along c, with a harmonic mean of 22.1. Their density-of-states mass, with all bands and valleys, is 10.4 mₑ. At the edge's own wavevector, the next band of its spin lies 0.33 eV higher. Among the states within 0.1 eV of the edge, that vertical distance falls to about 0.08 eV.", "The gap of these bands, 1.54 eV, is well under HSE06's, 3.97, but HSE06 can overstate the gaps of such compounds, so either may be the nearer.", "The magnetic cell is twice as large as the crystal's primitive cell. That folds the bands, so the next band can be the same one, brought from another wavevector.", "The remaining notes are on the crystal's structure and ground state.", "The magnetic order is undecided, since the lowest states are too close to rank with confidence.", "In its magnetic order, a distortion shifts atoms by up to 0.04 Å, which is averaged out in the structure that is given.", "Without a U, the gap in r²SCAN of a compound with moments on an open d shell can be several times too narrow."], "on_the_method": {"known_error": "We have no test on magnets or on bands as narrow as its electrons' and holes', whose masses depend strongly on the functional, and whose real carriers often hop as small polarons."}}, "run_times": {"this_property": ["r²SCAN single point with band energies, 6 runs (38 atoms, 144 k-points, spin-polarised): from 89 s (bands at 43 k-points) to 4.5 min (bands at 160 k-points) on 16 vCPUs, summing to 16 min.", "BoltzTraP2, band interpolation and Boltzmann transport (38 atoms, 20 bands, 152 irreducible k-points): 5 s on 4 vCPUs (Intel Xeon).", "Together these used 4.2 vCPU-hours."]}}